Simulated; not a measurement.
{"formula": "CaY2HfO6", "space_group": "R3", "property": "relaxed structure and formation energy", "method": {"name": "r²SCAN", "program": "dft", "known_error": "On oxides and halides in our tests, it missed measured formation enthalpies by 0.07 eV per atom and volumes by 1% on average. Its competing phases and elements may have used one too. Put on one zero, their energies agreed within 0.13 meV per atom in nine of ten, but about one magnetic run in fifty ended in another state."}, "notes": ["A learned potential took the relaxation's first steps, and DFT finished it. No distortion of lower symmetry was looked for, except any that an order of spins or orbitals brings, so the crystal may be unstable against one.", "The values with spin–orbit coupling rest on a further run, with no atom moved. All the others leave it out.", "The hull is built from a list of measured and predicted phases of these elements, in the same method. Most of those were relaxed by a learned potential and then loosely by DFT, which in a few left the potential's cell as it was.", "In our tests the cohesive energies of 22 transition metals missed by 0.4 eV per atom on average, and a compound carries its elements' errors in proportion.", "A label such as Y1 counts that element's sites, in the structure's order.", "The formation energy is relative to fcc Ca, hcp Y (ferromagnetic in r²SCAN, unlike the real metal; the moments lower that metal by about 40 meV per Y atom), hcp Hf and O₂ molecules.", "Our list of phases has no other structure of this formula, so none was compared.", "The gap in r²SCAN is typically 20 to 30% too narrow, by our tests."], "values": {"formation_energy_eV_per_atom": -3.713, "energy_above_hull_meV_per_atom": 49, "cohesive_energy_eV_per_atom": 7.09, "band_gap_eV": 5.24, "gap_is_direct": false, "least_direct_gap_eV": 5.37, "density_g_per_cm3": 5.86, "volume_Å3_per_atom": 13.96, "magnetic_order": "none", "formation_energy_with_spin_orbit_eV_per_atom": -3.712, "band_gap_with_spin_orbit_eV": 5.24, "least_direct_gap_with_spin_orbit_eV": 5.36, "dimensions_of_bonding": 3, "is_polar": true, "nearest_neighbours_Å": {"Hf–O": 2.06, "Y–O": 2.2, "Ca–O": 2.28}, "neighbours": {"Ca": "6 O (3 at 2.28 and 3 at 2.46 Å) [CaO₆ octahedron, angles 78 to 106°]", "Y1": "6 O (3 at 2.20 and 3 at 2.37 Å) [YO₆ octahedron, angles 77 to 107°]", "Y2": "6 O (3 at 2.26 and 3 at 2.33 Å) [YO₆ octahedron, angles 72 to 106°]", "Hf": "6 O (3 at 2.06 and 3 at 2.15 Å) [HfO₆ octahedron, angles 79 to 101°]", "O1": "1 Hf at 2.06 Å, 2 Y at 2.26 and 2.37 Å and 1 Ca at 2.46 Å", "O2": "1 Hf at 2.15 Å, 2 Y at 2.20 and 2.33 Å and 1 Ca at 2.28 Å"}, "shortest_distances_of_other_pairs_Å": {"Y–Hf": 3.16, "Ca–Y": 3.26}, "lowest_mixture_of_other_formulas": [{"formula": "Y2O3", "space_group": "Ia-3", "share_of_atoms": 0.5, "formation_energy_eV_per_atom": -3.871, "structure_is_from": "the Materials Project"}, {"formula": "CaHfO3", "space_group": "Pnma", "share_of_atoms": 0.5, "formation_energy_eV_per_atom": -3.654, "structure_is_from": "the Materials Project"}], "energy_above_that_mixture_meV_per_atom": 49}, "structure": {"cell": {"a": 5.692, "c": 14.922}, "sites": [["Ca", "3a", 0, 0, 0], ["Y", "3a", 0, 0, 0.2186], ["Y", "3a", 0, 0, 0.7212], ["Hf", "3a", 0, 0, 0.5093], ["O", "9b", 0.0073, 0.3699, 0.7803], ["O", "9b", 0.0584, 0.6732, 0.2733]], "relaxed_in": "r²SCAN", "before_relaxation": {"source": "a calculated one from the Alexandria database", "space_group": "R3", "cell": {"a": 5.731, "c": 15.066}, "sites": [["Ca", "3a", 0, 0, 0], ["Y", "3a", 0, 0, 0.2187], ["Y", "3a", 0, 0, 0.7217], ["Hf", "3a", 0, 0, 0.5102], ["O", "9b", 0.0055, 0.3689, 0.7809], ["O", "9b", 0.0585, 0.6728, 0.2734]]}}, "notes_on_the_results": {"notes": ["Through its 6 O, Ca shares a face with 1 Y, edges with 3 Y, and corners with 3 Y and 6 Hf. Through its 6 O, Y1 shares a face with 1 Ca, edges with 3 Hf, and corners with 3 Ca and 6 Y (Y–O–Y 124 to 132°). Through its 6 O, Y2 shares a face with 1 Hf, edges with 3 Ca, and corners with 6 Y (Y–O–Y 124 to 132°) and 3 Hf. Through its 6 O, Hf shares a face with 1 Y, edges with 3 Y, and corners with 6 Ca and 3 Y.", "No moments survive from a start with parallel spins.", "The band gap is indirect, from the zone-boundary point k = (0.5, 0, 0.5) to Γ. The least direct gap lies at Γ. Here k is in the reciprocal axes of the conventional cell."]}, "run_times": {"relaxation_and_ground_state": ["The learned potential PET-MAD, first guess at the structure, which DFT may not use (10 atoms): 13 s on 4 vCPUs (AMD EPYC).", "r²SCAN single point, 3 runs (10 atoms): from 7 s (50 k-points) to 17 s (320 k-points) on 4 vCPUs (AMD EPYC), summing to 34 s.", "r²SCAN relaxation (10 atoms, 4×4×4 k-mesh, 4 steps): 12 s on 4 vCPUs (AMD EPYC).", "r²SCAN single point with band energies, 2 runs (10 atoms, 4×4×4 k-mesh): 13 s (bands at 31 k-points) and 19 s (bands at 89 k-points) on 4 vCPUs (AMD EPYC).", "r²SCAN+SOC single point with band energies (10 atoms, 50 k-points, bands at 10 k-points): 19 s on 4 vCPUs (AMD EPYC).", "Together these used 7.3 vCPU-minutes."]}}